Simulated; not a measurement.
{"film": "amorphous In–Zn oxide (In:Zn = 1:1)", "defect": "none", "method": "Plane-wave PAW DFT in VASP 6.6.1, with the potentials In_d, Ga_d_GW, Zn, O and H, at 450 eV, in a periodic amorphous cell of about 72 metal atoms, made self-consistent at the one k-point (¼, ¼, ¼). Each run begins with a rough one in PBEsol, which in a charged cell gives a BRMIX warning, as it starts from neutral atoms. Every run is a single point at a structure that r²SCAN relaxed in our DFT code, in a cell that a learned potential had quenched. r²SCAN and LAK are meta-GGAs, and HSE06 is a screened hybrid. A quadrupole coupling, as NMR sees it, is C_Q = eQV_zz/h, where V_zz is the largest principal value in size of the electric field gradient at the nucleus, with the atoms at rest and no spin. η is that tensor's asymmetry, from 0 to 1, and near 1 the sign of C_Q means little. Q is 2.85783 for ²H, −25.58 for ¹⁷O, 772 for ¹¹⁵In, 107 for ⁷¹Ga and 122 for ⁶⁷Zn, in mb (Pyykkö, Mol. Phys. 116, 1328, 2018), the last good to 8%. The cores are frozen, so their polarisation is left out. Semicore r²SCAN frees the s and p shells under the metals' d shells, with their _sv_GW potentials at 520 eV. In, Ga and Zn count as bonded to O within 2.65, 2.35 and 2.5 Å, and to H within 2.45, 2.2 and 2.25, and H to O within 1.3.", "film's_making": "The film is modelled by 7 cubic, periodic and stoichiometric cells of 162 atoms, with no surface and no hydrogen of their own. A learned potential cooled each from a melt, at 10 K/ps from 1,900 to 700 K, at no pressure. 5 more of this film's cells were dropped for beginning to crystallise. r²SCAN relaxed the cells to zero pressure, though a cube keeps a shear stress of about 1 GPa, and aged them: it put a vacancy (neutral, and +2) or a proton at each O, or a hydride beside each metal atom, relaxed, undid that and relaxed again, and kept any form that was over 0.04 eV lower with no O–O or metal–metal bond. A wider search can still find lower ones. A sputtered or ALD film isn't made so, and its structure may differ.", "known_errors": "Against PySCF's r²SCAN with all electrons in 11 small molecules, the gradients at In, Ga and Zn were on average 10 to 12% too small with the usual potentials, and 2 to 4% with semicore ones, which free the next s and p shells. With either they were about 4% too small at O, and 3% too large at H. In four cells of amorphous InGaZnO₄, semicore potentials raised In's by 10%, Ga's by 9% and Zn's by 4%. No value here is corrected for that. In five defects' cells with the usual potentials, a cutoff of 600 eV or four k-points moved an element's in r²SCAN by under 1% on average. No larger cell was tried, and no second code has repeated a film.", "lab_check": "Against seven measured couplings of Zn, Ga and O in crystalline oxides and hydroxides, r²SCAN's median miss was 20%, which misses our bar of 15%, LAK's 20% and HSE06's 18%. r²SCAN's were 20 to 26% too small at three Ga, 43% at the one Zn, and up to 17% too large at three O. With semicore potentials, which we tried afterwards, its median miss was 18%. We found none at In or H, or in a film.", "series": "Quadrupole couplings: perfect cells of amorphous In–Zn oxide (In:Zn = 1:1)", "cell": {"name": "cell 1", "atoms": "In36 Zn36 O90", "side_Å": 12.82, "film's_density_g/cm³": 6.32}, "¹¹⁵In": {"columns": "the atom (and its neighbours), its shortest and longest bonds in Å, C_Q in MHz in r²SCAN, LAK, HSE06 and semicore r²SCAN, and η in r²SCAN", "rows": ["0 (6 O) 2.10 2.28 178 177 188 -190 0.93", "1 (6 O) 2.13 2.50 -129 -129 -136 -134 0.64", "2 (5 O) 2.07 2.29 -229 -228 -241 -250 0.31", "3 (6 O) 2.15 2.26 -159 -156 -167 -174 0.78", "4 (5 O) 2.02 2.18 147 145 155 166 0.43", "5 (6 O) 2.12 2.33 205 205 216 216 0.30", "6 (6 O) 2.05 2.60 303 302 318 334 0.91", "7 (6 O) 2.11 2.54 250 247 262 280 0.81", "8 (6 O) 2.05 2.41 320 317 336 350 0.62", "9 (6 O) 2.06 2.23 149 147 158 151 0.38", "10 (5 O) 2.02 2.30 -180 -179 -191 -189 0.63", "11 (5 O) 2.07 2.18 91 88 96 99 0.63", "12 (6 O) 2.14 2.36 -190 -187 -201 -215 0.86", "13 (5 O) 2.04 2.23 -216 -215 -227 -238 0.70", "14 (5 O) 2.08 2.14 153 151 161 168 0.83", "15 (6 O) 2.12 2.28 -92 -91 -98 -103 0.67", "16 (5 O) 2.02 2.30 -296 -294 -314 332 0.96", "17 (5 O) 2.03 2.28 -248 -245 -264 274 0.98", "18 (6 O) 2.14 2.32 23 23 25 -27 0.68", "19 (6 O) 2.10 2.36 157 155 166 172 0.95", "20 (6 O) 2.06 2.38 -69 -68 -74 -78 0.94", "21 (5 O) 2.05 2.28 185 183 193 210 0.68", "22 (5 O) 2.07 2.27 379 373 399 427 0.43", "23 (4 O) 1.99 2.21 -440 -436 -474 -469 0.19", "24 (6 O) 2.12 2.45 123 123 131 139 0.85", "25 (5 O) 1.99 2.23 -258 -257 -275 -278 0.11", "26 (4 O) 2.04 2.21 -305 -302 -327 -333 0.78", "27 (6 O) 2.15 2.39 146 145 154 161 0.42", "28 (6 O) 2.15 2.28 93 92 97 108 0.87", "29 (5 O) 2.08 2.21 341 337 361 379 0.27", "30 (5 O) 2.00 2.30 -293 -290 -310 -304 0.29", "31 (6 O) 2.09 2.35 -139 -140 -146 -144 0.47", "32 (5 O) 2.04 2.32 -210 -208 -223 -219 0.67", "33 (5 O) 2.09 2.22 -177 -177 -188 205 0.93", "34 (6 O) 2.11 2.40 179 177 186 197 0.46", "35 (5 O) 2.05 2.34 -284 -283 -301 -307 0.33"], "mean_size_of_C_Q_MHz": {"all": {"r²SCAN": 204, "LAK": 202, "HSE06": 216, "semicore r²SCAN": 223}, "the 16 with 5 O": {"r²SCAN": 230, "LAK": 228, "HSE06": 244, "semicore r²SCAN": 253}, "the 18 with 6 O": {"r²SCAN": 161, "LAK": 160, "HSE06": 170, "semicore r²SCAN": 176}}}, "⁶⁷Zn": {"columns": "the atom (and its neighbours), its shortest and longest bonds in Å, C_Q in MHz in r²SCAN, LAK, HSE06 and semicore r²SCAN, and η in r²SCAN", "rows": ["36 (4 O) 1.92 2.04 18.5 18.7 18.8 18.7 0.38", "37 (4 O) 1.87 2.05 -21.1 -21.3 -21.9 -21.1 0.55", "38 (4 O) 1.91 2.03 -18.1 -18.4 -18.9 -18.0 0.60", "39 (4 O) 1.90 2.04 -25.2 -25.3 -26.6 -25.0 0.36", "40 (4 O) 1.95 2.04 10.8 11.1 11.1 11.2 0.71", "41 (4 O) 1.94 2.09 16.0 16.3 16.4 16.1 0.65", "42 (4 O) 1.92 2.11 24.1 24.8 24.6 24.8 0.39", "43 (4 O) 1.92 2.14 32.9 33.4 33.2 34.2 0.11", "44 (4 O) 1.91 2.11 29.6 30.2 29.9 30.9 0.63", "45 (4 O) 1.89 2.04 -23.6 -23.9 -24.6 -23.9 0.88", "46 (4 O) 1.92 2.10 -19.9 -20.3 -21.0 -20.5 0.47", "47 (4 O) 1.86 2.05 -18.3 -18.5 -19.1 -18.8 0.84", "48 (4 O) 1.91 2.01 10.0 10.1 10.1 9.9 0.79", "49 (5 O) 1.98 2.32 34.4 35.2 34.7 35.4 0.47", "50 (4 O) 1.94 2.09 27.1 27.6 27.4 28.8 0.50", "51 (4 O) 1.87 2.19 -33.8 -34.1 -35.9 -34.6 0.45", "52 (4 O) 1.93 2.02 15.9 16.3 16.3 15.5 0.53", "53 (4 O) 1.90 2.03 -21.7 -22.0 -22.7 -21.5 0.63", "54 (4 O) 1.95 2.03 -10.6 -10.8 -11.0 -10.8 0.74", "55 (5 O) 2.02 2.10 12.8 13.0 12.9 13.6 0.21", "56 (4 O) 1.91 2.03 15.4 15.8 15.9 14.9 0.95", "57 (4 O) 1.95 2.04 25.4 26.0 25.9 25.9 0.34", "58 (4 O) 1.93 2.02 -16.6 -16.9 -17.3 -16.3 0.72", "59 (4 O) 1.87 2.34 47.3 47.8 48.1 48.1 0.25", "60 (4 O) 1.89 2.04 -22.8 -23.0 -23.9 -23.0 0.62", "61 (4 O) 1.93 2.07 38.3 38.9 38.5 39.9 0.23", "62 (4 O) 1.96 2.03 9.5 9.6 9.5 10.1 0.43", "63 (4 O) 1.93 2.10 24.8 25.4 25.4 25.8 0.81", "64 (4 O) 1.95 2.12 19.3 19.8 -19.9 19.6 0.98", "65 (4 O) 1.90 2.27 33.1 33.9 33.8 33.4 0.35", "66 (4 O) 1.97 2.05 29.5 30.2 29.9 31.4 0.44", "67 (4 O) 1.93 2.05 22.4 22.9 23.0 22.4 0.67", "68 (4 O) 1.90 2.09 -31.0 -31.3 -32.2 -31.5 0.90", "69 (4 O) 1.91 2.03 11.3 11.5 11.3 11.3 0.42", "70 (4 O) 1.97 2.06 19.5 20.0 19.9 20.3 0.59", "71 (5 O) 1.93 2.41 21.7 22.2 22.4 21.3 0.74"], "mean_size_of_C_Q_MHz": {"all": {"r²SCAN": 22.6, "LAK": 23.0, "HSE06": 23.2, "semicore r²SCAN": 23.0}, "the 33 with 4 O": {"r²SCAN": 22.5, "LAK": 22.9, "HSE06": 23.2, "semicore r²SCAN": 23.0}, "the 3 with 5 O": {"r²SCAN": 23.0, "LAK": 23.5, "HSE06": 23.3, "semicore r²SCAN": 23.4}}}, "¹⁷O": {"columns": "the atom (and its neighbours), its shortest and longest bonds in Å, C_Q in MHz in r²SCAN, LAK, HSE06 and semicore r²SCAN, and η in r²SCAN", "rows": ["72 (In3Zn) 1.96 2.54 2.74 2.67 2.77 2.72 0.85", "73 (InZn3) 1.91 2.34 3.23 2.97 3.40 3.23 0.35", "74 (In2Zn) 1.96 2.14 4.34 3.93 4.60 4.33 0.77", "75 (In2Zn) 1.99 2.12 -3.46 -3.27 3.65 -3.43 0.98", "76 (In2Zn2) 1.90 2.21 2.76 2.54 2.97 2.75 0.68", "77 (Zn4) 1.90 2.10 -1.94 -1.87 -2.01 -1.93 0.88", "78 (In3Zn) 2.13 2.19 2.92 2.69 3.13 2.91 0.22", "79 (In2Zn2) 2.02 2.20 -2.25 -2.16 -2.30 -2.23 0.66", "80 (In2Zn) 1.93 2.13 3.99 3.63 4.27 4.00 0.69", "81 (In3Zn) 1.98 2.28 1.80 1.60 1.94 1.78 0.87", "82 (InZn2) 1.87 2.06 3.89 3.45 4.16 3.90 0.15", "83 (InZn3) 1.92 2.16 2.36 2.20 2.51 2.36 0.46", "84 (Zn3) 1.93 1.97 4.51 4.32 4.57 4.48 0.56", "85 (In3Zn) 2.00 2.23 -1.87 -1.85 -1.86 -1.84 0.63", "86 (InZn3) 1.93 2.10 1.64 1.60 1.67 1.63 0.25", "87 (In2Zn) 1.91 2.05 5.20 4.75 5.49 5.20 0.77", "88 (In3Zn) 2.03 2.23 3.19 3.02 3.35 3.17 0.48", "89 (In2Zn2) 2.02 2.17 -2.61 -2.46 -2.76 -2.60 0.62", "90 (In3Zn) 2.03 2.27 -2.11 -1.92 -2.30 -2.11 0.42", "91 (In2Zn) 1.93 2.18 -5.81 -5.43 -6.18 -5.80 0.84", "92 (In2Zn2) 1.94 2.14 2.80 2.63 2.95 2.79 0.42", "93 (In3Zn) 1.98 2.24 -2.11 -1.95 -2.25 -2.09 0.94", "94 (In2Zn2) 1.93 2.23 -1.16 -1.21 -1.19 -1.15 0.89", "95 (In2Zn2) 1.95 2.21 1.26 1.13 1.39 1.28 0.43", "96 (In2Zn2) 2.01 2.19 2.55 2.37 2.71 2.57 0.31", "97 (In2Zn) 1.95 2.11 3.47 3.15 3.71 3.46 0.80", "98 (In2Zn) 1.92 2.14 4.48 4.12 4.79 4.48 0.72", "99 (InZn3) 1.91 2.32 3.49 3.21 3.70 3.48 0.81", "100 (In3) 2.08 2.12 4.29 3.87 4.58 4.28 0.84", "101 (InZn2) 1.96 2.03 2.92 2.78 3.04 2.91 0.93", "102 (In3Zn) 2.01 2.27 0.95 0.96 0.92 0.94 0.41", "103 (In2Zn2) 1.87 2.40 -1.87 -1.73 -1.98 -1.88 0.84", "104 (In4) 2.08 2.49 2.67 2.42 2.85 2.66 0.35", "105 (In2Zn2) 1.92 2.36 2.74 2.59 2.85 2.72 0.89", "106 (In2Zn2) 1.94 2.24 1.80 1.73 1.90 1.80 0.61", "107 (In2Zn2) 2.06 2.41 -1.41 -1.39 -1.49 -1.40 0.39", "108 (In2Zn2) 2.00 2.33 1.83 1.70 1.93 1.81 0.83", "109 (Zn4) 1.94 1.97 1.97 1.91 2.00 1.96 0.68", "110 (In2Zn2) 1.95 2.22 2.83 2.67 2.96 2.82 0.47", "111 (In2Zn2) 1.95 2.23 -1.97 -1.84 -2.11 -1.96 0.86", "112 (In3Zn) 1.98 2.18 1.84 1.64 1.99 1.82 0.23", "113 (In4) 2.10 2.22 -1.66 -1.52 -1.80 -1.65 0.86", "114 (InZn3) 1.94 2.29 -2.18 -2.11 -2.22 -2.16 0.32", "115 (In3Zn) 2.04 2.15 1.02 0.92 1.14 1.02 0.79", "116 (In3Zn) 1.93 2.30 -2.39 -2.34 -2.50 -2.37 0.57", "117 (In3Zn) 2.06 2.17 -2.78 -2.62 -2.93 -2.75 0.63", "118 (In2Zn2) 1.91 2.20 -2.32 -2.16 -2.43 -2.31 0.55", "119 (In3Zn) 2.10 2.28 -2.20 -2.00 -2.43 -2.21 0.51", "120 (In2Zn2) 1.97 2.25 0.70 0.67 0.74 0.70 0.10", "121 (In3) 2.03 2.17 6.13 5.63 6.47 6.14 0.18", "122 (In2Zn2) 2.03 2.21 2.28 2.20 2.36 2.25 0.69", "123 (In3Zn) 1.95 2.28 2.07 1.90 2.23 2.07 0.48", "124 (In4) 2.15 2.32 -2.98 -2.77 -3.15 -2.97 0.69", "125 (In3Zn) 1.97 2.50 -2.46 -2.24 -2.65 -2.45 0.76", "126 (In3Zn) 1.94 2.21 1.48 1.41 1.51 1.47 0.83", "127 (In2Zn2) 2.04 2.12 -1.96 -1.86 -2.06 -1.95 0.72", "128 (In2Zn2) 2.00 2.36 -2.93 -2.70 -3.22 -2.92 0.59", "129 (In2Zn2) 1.97 2.19 -1.15 -1.10 -1.18 -1.14 0.25", "130 (In2Zn2) 1.97 2.28 -1.52 -1.46 -1.55 -1.50 0.79", "131 (InZn3) 1.90 2.27 3.61 3.39 3.76 3.59 0.27", "132 (Zn4) 1.89 1.98 2.06 1.94 2.14 2.06 0.51", "133 (In2Zn2) 1.96 2.26 -0.95 -0.87 -1.06 -0.96 0.91", "134 (InZn3) 1.96 2.12 -2.58 -2.52 2.58 -2.56 0.93", "135 (In4) 2.14 2.36 2.76 2.56 2.92 2.76 0.47", "136 (Zn4) 1.91 2.03 1.16 1.11 1.17 1.15 0.88", "137 (InZn3) 1.95 2.36 -1.49 -1.40 -1.58 -1.51 0.44", "138 (InZn3) 1.90 2.17 -1.73 -1.61 -1.85 -1.74 0.60", "139 (In3) 2.04 2.12 4.18 3.77 4.48 4.17 0.41", "140 (InZn2) 1.87 2.00 4.29 3.91 4.51 4.28 0.54", "141 (In2Zn2) 1.97 2.28 2.61 2.49 2.74 2.60 0.33", "142 (In2Zn) 2.05 2.14 5.13 4.85 5.31 5.10 0.20", "143 (In2Zn2) 1.93 2.30 1.22 1.15 -1.24 1.20 0.97", "144 (In2Zn) 2.01 2.24 1.55 1.48 1.64 1.55 0.32", "145 (In4) 2.16 2.22 -0.88 -0.85 -0.92 -0.86 0.85", "146 (In3) 2.02 2.16 5.30 4.86 5.60 5.29 0.63", "147 (In4) 2.14 2.60 -2.59 -2.35 -2.82 -2.57 0.75", "148 (In3Zn) 2.00 2.39 2.37 2.21 2.49 2.35 0.84", "149 (In3Zn) 1.90 2.38 2.38 2.29 2.42 2.36 0.24", "150 (In3Zn) 2.03 2.41 3.98 3.68 4.23 3.97 0.81", "151 (In3Zn) 1.93 2.48 -2.05 -1.84 -2.28 -2.06 0.44", "152 (In2Zn2) 1.97 2.18 -1.38 -1.31 -1.30 -1.36 0.37", "153 (InZn2) 1.86 2.02 4.14 3.65 4.44 4.16 0.62", "154 (In4) 2.15 2.27 -1.47 -1.32 -1.61 -1.45 0.29", "155 (In2Zn2) 2.02 2.20 -3.28 -3.03 -3.55 -3.26 0.48", "156 (In3Zn) 2.04 2.34 3.95 3.61 4.18 3.94 0.47", "157 (In2Zn2) 1.91 2.12 -1.54 -1.40 -1.62 -1.53 0.66", "158 (Zn4) 1.89 2.00 0.94 0.87 1.00 0.94 0.50", "159 (In3Zn) 2.01 2.32 2.76 2.60 2.95 2.75 0.72", "160 (In3Zn) 2.10 2.28 -2.20 -2.02 -2.35 -2.19 0.91", "161 (In2Zn3) 1.96 2.45 1.30 1.23 1.41 1.31 0.42"], "mean_size_of_C_Q_MHz": {"all": {"r²SCAN": 2.57, "LAK": 2.39, "HSE06": 2.71, "semicore r²SCAN": 2.56}, "the 18 with 3 metals": {"r²SCAN": 4.28, "LAK": 3.94, "HSE06": 4.53, "semicore r²SCAN": 4.28}, "the 71 with 4 metals": {"r²SCAN": 2.15, "LAK": 2.01, "HSE06": 2.27, "semicore r²SCAN": 2.14}}}, "run_times": ["r²SCAN ground state, with core levels and field gradients, in VASP (162 atoms): 546 s on 16 vCPUs (Intel Xeon).", "LAK ground state, with core levels and field gradients, in VASP (162 atoms): 934 s on 16 vCPUs (AMD EPYC).", "HSE06 ground state, with core levels and field gradients, in VASP (162 atoms): 3,291 s on 16 vCPUs (AMD EPYC).", "semicore r²SCAN ground state, with core levels and field gradients, in VASP (162 atoms): 2,797 s on 16 vCPUs (AMD EPYC)."]}